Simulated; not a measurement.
{"fragment": "HCHO", "formula": "CH2O", "covered_by": "(Cp)*, 3 in the cell, or 1.9 a nm²", "abbreviations": {"Cp": "cyclopentadienyl, C5H5"}, "face": "Rh(111)", "about": "Part of a network of reactions for the thermal atomic layer deposition of Rh on itself. The slab was cut from the crystal at rev-vdW-DF2's lattice (a = 3.811 Å), and is 6.6 Å thick, with its lowest 50% of atoms held. In rev-vdW-DF2's tests of this slab with Cl, CO and an adatom, a finer k-mesh than the energies' moved an energy of adsorption by up to 0.01 eV (0.6%), a wider cell (where the site was the same) by 0.04 eV (2.1%), and more held layers by 0.06 eV (3.0%), where the percentages are of those energies' mean size. The clean slab has no moment in rev-vdW-DF2, but r²SCAN+rVV10 has a magnetic state that is 3 meV an atom lower, which isn't used.", "method": "Plane-wave PAW DFT in our DFT code. rev-vdW-DF2 made the structures and vibrations, from starts that learned potentials proposed, and r²SCAN+rVV10, optB88-vdW and RPBE are single points on those structures. optB88-vdW is close kin to rev-vdW-DF2, so their agreement shows little. RPBE has no dispersion, so it binds large fragments too weakly, to the slab and to each other. A star marks what is adsorbed. Energies are electronic, with no zero-point energy unless they say so. PET-MAD ran with D3 dispersion. The slab is Rh100, with its lowest 50 atoms held, in a cell of 1.57 nm² by 22.5 Å, with a dipole correction. Its k-mesh is 2×2 shifted for structures and 3×3 for energies, which are extrapolated from a Gaussian smearing of 0.2 eV. Each energy had a search for lower electronic states. rev-vdW-DF2's also tested for a magnet, and the other methods have spin only where it found one. In a bond or a structure the slab's atoms are marked (s) and the layer's (l), and z is from the slab's highest atom under the layer alone. Atoms count as bonded within 1.22 times the sum of their covalent radii plus 0.1 Å, and hollows of different stacking aren't told apart. Wavenumbers are with the slab held still, so by the reduced mass the stretch of a bond to one of its atoms is too low, by up to about half where that atom is much the lighter. The layer is held still too, so the stretch of a heavy atom's bond to one of its light atoms can be several times too low. The layer's copies are spectators, and whatever the equation names is added to them. Every structure has that same count, which stay whole on the slab but are arranged anew, and its energy is taken against the layer alone, as its own search arranged it, which needn't be the lowest way. What is added can squeeze the spectators into the rest of a small cell, which can cost more than on a wide face at this coverage. Only a metal atom that is added, bare or in a complex, may bond to spectators, and not if one of its ligands is their like. Any other bond to one counts as another species, and so as another step. Whether such a layer would form, or last at a process's temperature, isn't tested here.", "the_layer_alone_in_rev-vdW-DF2": {"copies_by_their_bonds": {"C to 1 Rh (×5)": 3}}, "known_errors": ["Against 9 binding energies of H, O and small molecules on Ru, Rh and Ir, derived from measurements, the mean absolute error was 0.33 eV (29% of the mean size) in rev-vdW-DF2, 0.49 (43%) in r²SCAN+rVV10, 0.33 (29%) in optB88-vdW and 0.29 (25%) in RPBE. In rev-vdW-DF2, all of them were too strong. RPBE's error is mostly that of NH₃ and two alkanes, which it binds too weakly or not at all. In rev-vdW-DF2, 7 differences between them of over 0.2 eV (0.61 on average) were 25% off, and 100% had the right sign. So rev-vdW-DF2 missed our pass mark (0.2 eV and 25%, with differences under 50% off and 85% right in sign). Trends between faces are barely tested. No measured case had a halogen, a precursor or a large ligand, or was on Mo or a compound.", "That check is of clean faces. Among spectators only two values were checked, water's binding among O on Ru and CO's barrier to burning among O on Rh (with 0.44 of a layer, against the measured 0.5), and the mean absolute error was 0.18 eV (20% of the mean size) in rev-vdW-DF2, 0.33 (37%) in r²SCAN+rVV10, 0.18 (21%) in optB88-vdW and 0.27 (30%) in RPBE. These are too few for a pass.", "A lower arrangement may exist. A fragment that is no step's reactant has seldom had such a start.", "Of 161 random states and tops on covered faces, a search twice as long from another seed found one lower by over 0.1 eV for 29 (18%), by 1.12 eV at most, and only a higher one for 25. It found one for 1 of the 2 that had none.", "In 14 random cases with no spin in the narrower cells, VASP's r²SCAN+rVV10 gave the saddles' heights over their two ends within 0.008 eV of this program's on average (1.0% of their mean size), and 0.04 eV at worst."], "search": "The learned potential PET-MAD relaxed 73 starts, and then 48 changes to the lowest. Some were set aside, as it broke up (1 start). Another learned potential relaxed the lowest again. DFT relaxed 4 of the proposed structures.", "reaction": "HCHO(g) → HCHO*", "its_energy_eV": {"covered": {"rev-vdW-DF2": -1.13, "r²SCAN+rVV10": -1.39, "optB88-vdW": -1.14, "RPBE": -0.26, "range": "1.13 eV, 115% of their mean size (0.26 eV without RPBE)", "signs": "agree"}, "clean": {"rev-vdW-DF2": -1.13, "r²SCAN+rVV10": -1.4, "optB88-vdW": -1.11, "RPBE": -0.34}}, "rise_from_the_clean_face_eV": {"rev-vdW-DF2": 0.0, "r²SCAN+rVV10": 0.01, "optB88-vdW": -0.02, "RPBE": 0.08, "range": "0.10 eV, of values near zero (0.03 eV without RPBE)", "signs": "too near zero to tell"}, "in_rev-vdW-DF2": {"bonded": "C to 1 Rh; O to 2 Rh", "bonded_on_the_clean_face": "C to 1 Rh; O to 2 Rh", "bonds_to_the_slab_Å": {"C1–Rh(s)": [2.07], "O4–Rh(s)": [2.17, 2.17]}, "own_bonds_Å": {"C1–H2": 1.1, "C1–H3": 1.1, "C1–O4": 1.39}, "bader_charge_e": -0.5, "bader_charges_e": {"C1": 0.41, "H2": 0.02, "H3": 0.02, "O4": -0.95}, "work_function_eV": {"the_layer_alone": 4.02, "with_it": 4.01}, "wavenumbers_cm-1": "141 201 245 350 497 636 902 1080 1126 1396 2873 2951", "to_the_nearest_spectators_Å": ["O4–H(l) 2.82", "O4–H(l) 3.66", "H3–H(l) 3.72"], "structure_Å": "C1 0.00 0.00 1.84; H2 -0.92 -0.32 2.35; H3 0.92 -0.33 2.35; O4 0.00 1.37 1.59; Rh(s) -0.01 -0.79 -0.08; Rh(s) -1.32 1.59 -0.12; Rh(s) 1.32 1.58 -0.12; H(l) 1.24 3.79 2.34; H(l) -3.34 2.63 2.37; H(l) 4.57 0.43 2.37"}, "notes": ["Some of the clean face's values are from a cell of another width."], "run_times": ["a search for a fragment's layers with the learned potential PET-MAD (160 atoms): 1,438 s on 16 vCPUs (AMD EPYC).", "anneals by molecular dynamics, and relaxations with a learned potential, and not DFT (130 atoms): 100 s on one shared H100.", "relaxations with a learned potential, and not DFT, 2 runs (130 to 134 atoms): 1 s each on one shared H100.", "rev-vdW-DF2 relaxation of a slab in our DFT code, 8 runs (130 to 134 atoms): 118 to 373 s each on 16 vCPUs (AMD EPYC, Intel Xeon).", "rev-vdW-DF2 single point on a slab in our DFT code, with a search for lower electronic states, 5 runs (130 to 134 atoms): 82 to 1,543 s each on 16 vCPUs (AMD EPYC, Intel Xeon).", "a search for a fragment's poses with the learned potential PET-MAD (104 atoms): 152 s on 16 vCPUs (Intel Xeon).", "a search for a fragment's poses among spectators with the learned potential PET-MAD (134 atoms): 831 s on 16 vCPUs (Intel Xeon).", "r²SCAN+rVV10 single point on a slab in our DFT code, with a search for lower electronic states, 2 runs (130 to 134 atoms): 299 to 442 s each on 16 vCPUs (AMD EPYC).", "optB88-vdW single point on a slab in our DFT code, with a search for lower electronic states, 2 runs (130 to 134 atoms): 140 to 156 s each on 16 vCPUs (AMD EPYC, Intel Xeon).", "RPBE single point on a slab in our DFT code, with a search for lower electronic states, 2 runs (130 to 134 atoms): 80 to 123 s each on 16 vCPUs (AMD EPYC).", "rev-vdW-DF2 force constants of an adsorbate by finite differences in our DFT code (134 atoms): 873 s on 16 vCPUs (Intel Xeon)."]}